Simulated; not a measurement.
{"formula": "CaPt6B3", "space_group": "Cm", "property": "orbital make-up of the electronic states", "method": {"name": "r²SCAN, with Löwdin's projections of the states", "program": "our DFT code", "known_error": "In our tests on 61 crystals, our DFT code and VASP agreed within 0.05 eV on a centre and 1 point on a share nine times in ten, but another choice of orbitals often changes a share by 10 to 60% of itself, and typically moves a centre by 0.1 eV, or by 0.3 for an early metal's d and 0.7 for a metal's p."}, "notes": ["Our DFT code projects the states on free atoms' orbitals, made orthogonal by Löwdin's method, and our own script averages over energy, so counts and shares are approximate.", "A shell's centre is the mean energy of the middle 80% of its filled states, over all its element's atoms, and its marks are the means around their 10% and 90% points. Its count includes its share of the bonds, so a formally empty shell has one too.", "Energies are from the Fermi level, and states are counted down to −12 eV, or −17 for B 2p. A shell may have gaps between its marks, so its centre is a mean and needn't be a level. Weight in a distant band can pull a mark far out, and the centre too.", "Densities of states are of both spins, and are converged to about 5%, except beside narrow peaks and in dips. Those at the Fermi level are averaged over about 0.1 eV, so beside a steep edge they take in its tail.", "The rest of the states lies in shells that aren't named, such as most elements' outer s, or in no orbital, as between the atoms. Most metals' empty p shells aren't projected on, so their neighbours' counts and shares take in part of that weight.", "The empty d shell of Ca is projected on for the shares, and not for the counts.", "The d shell of Ca is wide enough to take in part of the neighbours' states, so its weight at the Fermi level can be too high.", "These states are calculated without spin–orbit coupling, which would split Pt 5d."], "structure": {"cell": {"a": 5.673, "b": 9.642, "c": 5.497, "beta": 108.68}, "sites": [["Ca", "2a", 0, 0, 0], ["Pt", "2a", 0.4591, 0, 0.8991], ["Pt", "2a", 0.5161, 0, 0.4263], ["Pt", "4b", 0.2302, 0.2536, 0.9199], ["Pt", "4b", 0.4575, 0.3169, 0.4446], ["B", "2a", 0.1785, 0, 0.526], ["B", "4b", 0.0663, 0.3292, 0.2002]], "relaxed_in": "r²SCAN", "starting_structure": "a calculated one from the Alexandria database"}, "values": {"filled_shells": {"Pt 5d": {"electrons_per_atom": 8.9, "centre_eV": -3.97, "lower_mark_eV": -6.6, "upper_mark_eV": -1.8}, "B 2p": {"electrons_per_atom": 2.5, "centre_eV": -5.17, "lower_mark_eV": -7.4, "upper_mark_eV": -1.3}}, "states_at_the_fermi_level_per_eV_per_atom": 0.29, "mean_states_per_eV_per_atom_in_ranges_from_the_fermi_level": {"−1.5 to 0 eV": 0.34, "−0.3 to 0 eV": 0.24, "0 to 0.3 eV": 0.28, "0 to 1.5 eV": 0.31}, "shares_at_the_fermi_level_percent": {"Pt 5d": 45, "B 2p": 29, "Ca 3d": 4, "the rest": 21}, "states_at_the_fermi_level_per_eV_per_atom_of_its_element": {"Ca 3d": 0.11, "Pt 5d": 0.22, "B 2p": 0.29}}, "ground_state": {"method": "r²SCAN", "program": "our DFT code", "energy_above_hull_meV_per_atom": 100, "magnetic_order": "none"}, "notes_on_the_results": {"notes": ["Within 1.5 eV of the Fermi level the density of states, per eV and atom and averaged over about 0.1 eV, is highest (0.60) at the lower end of that range. Within 1.5 eV of the Fermi level it is lowest (0.20) at +0.40 eV."]}, "run_times": {"this_property": ["Our DFT code, r²SCAN single point with density of states, 2 runs (10 atoms, 448 k-points, 2,548-point k-mesh for the density of states): 1.7 to 2.0 min each on 16 vCPUs (Intel Xeon).", "Of these, the runs added for the analysis of the shells (methods run: r²SCAN) used 27 vCPU-minutes.", "Of these, the runs added for the analysis of the Fermi level (methods run: r²SCAN) used 32 vCPU-minutes.", "A calculation may also rest on runs that weren't added for it."]}}